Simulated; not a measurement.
{"formula": "InAl3As4", "space_group": "P-43m", "property": "a dopant's or impurity's charge states, levels and formation energy", "of": {"defect": "Nb on Al's site"}, "series": ["Guests on Al's site in InAl3As4 (P-43m)", "Nb on Al's site in different crystals"], "results": {"r²SCAN": {"method": {"name": "r²SCAN supercell at one k-point, searched from several starting structures in PBEsol, corrected for its size, and set against HSE06's band edges, with the energies of the states that are stable or nearly so from a larger supercell of 96 atoms", "program": "VASP 6.6.1 for the supercells and the alignment of the band edges, and our DFT code for the host's permittivities, gap in HSE06 and competing phases, with our own scripts for the search, the relaxations and the size correction", "known_error": "As it's run here, against 33 measured levels of 4d and 5d metals on a site (21 in Si or Ge), this method was 0.18 eV off on average, or 14% of the gap (35% at worst), and mostly too high, where guessing mid-gap is 26% off. Any that it didn't find in the gap (5) count as at its edge. That passed our mark. The tests of the method as it's run here weren't blind: the calculation, and our rules for which values count, were refined after results on those cases had been seen, though nothing was fitted to them. Formation energies were checked only for 8 interstitial 3d metals in Si, and were 0.43 eV (16%) from measured ones on average, and mostly too low.", "formation_energies": "They are VASP's, all shifted by under 0.01 eV, which is our DFT code's difference from it on single points at a charge of 0, each with its own elements. That is because VASP's PAW files here are lighter."}, "values": {"host_band_gap_in_HSE06_eV": 2.15, "stable_charges": [2, 1, 0, -1], "transition_levels": [{"charges": "+2/+1", "above_valence_band_eV": 0.21, "below_conduction_band_eV": 1.94}, {"charges": "+1/0", "above_valence_band_eV": 0.81, "below_conduction_band_eV": 1.34}, {"charges": "0/-1", "above_valence_band_eV": 2.08, "below_conduction_band_eV": 0.07}], "formation_energy_with_fermi_level_at_valence_band_top_eV": {"+2": 1.33, "+1": 1.55, "0": 2.36, "-1": 4.44, "-2": 7.12, "-3": 9.71}, "formation_energy_with_fermi_level_in_mid_gap_eV": 2.36, "growth_for_these_energies": {"favours_the_defect": "most", "chemical_potentials_from_elements_at_0_K_eV": {"Nb": -0.8, "Al": -0.47}, "in_equilibrium_with": ["the phases into which the crystal would decompose, in its place", "solid AlAs from the Materials Project", "solid NbAs from the Materials Project"]}, "unpaired_electrons": {"+2": 0, "+1": 1, "0": 2, "-1": 3}, "capture_of_a_carrier": {"charge_before": 1, "captures": "electron", "zero_phonon_line_eV": 1.34, "relaxation_energy_eV": 0.11, "mean_phonon_energy_meV": null, "huang_rhys_factor": null, "classical_barrier_to_nonradiative_capture_eV": null, "emission_peak_if_radiative_eV": 1.23, "emission_width_at_300_K_eV": 0.18}}, "bader_charges": {"method": "Bader's partition of r²SCAN's density in our DFT code, on VASP's structures and spins, in units of e. They are usually much smaller than formal charges.", "by_the_cell's_charge": {"+2": {"guest": 1.5, "atom_that_it_replaces": 2.09, "nearest_neighbours": [{"element": "As", "count": 4, "mean_charge": -1.4, "in_the_perfect_crystal": -1.78}]}, "+1": {"guest": 1.39, "atom_that_it_replaces": 2.09, "nearest_neighbours": [{"element": "As", "count": 4, "mean_charge": -1.5, "in_the_perfect_crystal": -1.78}]}, "0": {"guest": 1.24, "atom_that_it_replaces": 2.09, "nearest_neighbours": [{"element": "As", "count": 4, "mean_charge": -1.56, "in_the_perfect_crystal": -1.78}]}, "−1": {"guest": 1.08, "atom_that_it_replaces": 2.09, "nearest_neighbours": [{"element": "As", "count": 4, "mean_charge": -1.62, "in_the_perfect_crystal": -1.78}]}}}, "second_code": {"method": "Our DFT code repeated the stable states in r²SCAN as single points on VASP's structures and spins, with its own PAW files and its own energies of the elements. It then searched each for a lower electronic state, with the spin free and the atoms held. The structures, the band edges, any change in a larger supercell and any hydrogen-like estimate are taken from the first calculation, so those aren't checked.", "levels_above_valence_band": {"(+2/+1)": {"VASP_eV": 0.21, "dft_eV": 0.21, "difference_as_percent_of_the_gap": -0.1}, "(+1/0)": {"VASP_eV": 0.81, "dft_eV": 0.81, "difference_as_percent_of_the_gap": 0.0}, "(0/−1)": {"VASP_eV": 2.08, "dft_eV": 2.08, "difference_as_percent_of_the_gap": 0.2}}, "formation_energy_from_the_elements_in_mid_gap": {"VASP_eV": 2.02, "dft_eV": 2.02, "difference_as_percent": 0.1}, "search_by_charge": {"+2": "It found no state more than 0.05 eV lower.", "+1": "It found no state more than 0.05 eV lower.", "0": "It found no state more than 0.05 eV lower.", "−1": "It found no state more than 0.05 eV lower."}}, "g0w0": {"method": "Our DFT code ran G₀W₀ from r²SCAN, without spin–orbit coupling, on the host's own cell, with a k-mesh of 3×3×3, and on the defect's closed shells, with the supercell's 48 sites and one k-point. A closed shell's quasiparticle gives the level with the atoms held, and our own code corrects that for the cell's size, taking its charge as a point. VASP's energy of the relaxation that follows is added where an electron leaves, and subtracted where one arrives. A level that takes several electrons at once is the mean of its steps. These levels weren't converged in the cell's size or checked against measurements, and a d or f level can depend strongly on the functional from which G₀W₀ starts.", "host's_gap_eV": 2.34, "levels": {"(+2/+1)": {"r²SCAN's_level_as_percent_of_HSE06's_gap": 10, "G₀W₀'s_level_above_its_valence_band_eV": 0.38, "as_percent_of_its_gap": 16, "steps": [{"from_charge": 2, "to_charge": 1, "G₀W₀'s_level_with_the_atoms_held_eV": 0.45, "r²SCAN's_relaxation_energy_eV": 0.12, "change_in_a_larger_supercell_eV": 0.05}]}}}}, "HSE06": {"method": {"name": "HSE06 supercell at one k-point, with the atoms relaxed from where r²SCAN left them after a search in PBEsol, and corrected for its size, with r²SCAN's changes of energy in a larger supercell of 96 atoms", "program": "Our DFT code, after the semilocal runs in VASP 6.6.1, with our own scripts for the search, the relaxations and the size correction", "known_error": "As it's run here, against 33 measured levels of 4d and 5d metals on a site (21 in Si or Ge), this method was 0.12 eV off on average, or 10% of the gap (32% at worst), and mostly too high, where guessing mid-gap is 26% off. Any that it didn't find in the gap (6) count as at its edge. That passed our mark. The tests of the method as it's run here weren't blind: the calculation, and our rules for which values count, were refined after results on those cases had been seen, though nothing was fitted to them."}, "values": {"host_band_gap_eV": 2.15, "stable_charges": [2, 1, 0, -1], "transition_levels": [{"charges": "+2/+1", "above_valence_band_eV": 0.05, "below_conduction_band_eV": 2.1}, {"charges": "+1/0", "above_valence_band_eV": 0.72, "below_conduction_band_eV": 1.43}, {"charges": "0/-1", "above_valence_band_eV": 2.02, "below_conduction_band_eV": 0.13}]}}, "DD-RSH-CAM": {"method": {"name": "DD-RSH-CAM supercell at one k-point, with the atoms relaxed from where r²SCAN left them after a search in PBEsol, and corrected for its size, with r²SCAN's changes of energy in a larger supercell of 96 atoms", "program": "Our DFT code, after the semilocal runs in VASP 6.6.1, with our own scripts for the search, the relaxations and the size correction", "known_error": "As it's run here, against 31 measured levels of 4d and 5d metals on a site (21 in Si or Ge), this method was 0.17 eV off on average, or 13% of the gap (32% at worst), and mostly too high, where guessing mid-gap is 25% off. Any that it didn't find in the gap (6) count as at its edge. That passed our mark. It gave no value for 2 more. The tests of the method as it's run here weren't blind: the calculation, and our rules for which values count, were refined after results on those cases had been seen, though nothing was fitted to them."}, "values": {"host_band_gap_eV": 2.26, "stable_charges": [2, 1, 0, -1], "transition_levels": [{"charges": "+2/+1", "above_valence_band_eV": 0.06, "below_conduction_band_eV": 2.2}, {"charges": "+1/0", "above_valence_band_eV": 0.73, "below_conduction_band_eV": 1.53}, {"charges": "0/-1", "above_valence_band_eV": 2.07, "below_conduction_band_eV": 0.19}]}}}, "formation_energy_from_the_elements_in_mid_gap": {"about": "The guest comes from its element at 0 K, and any atom that it replaces returns to its own, so no compound limits their chemical potentials. The Fermi level is in the middle of HSE06's gap, and each method has its own lowest charge there. The elements have r²SCAN's structures and magnetic orders in each method, but for weak moments and moves worth under 0.05 eV, and any change that r²SCAN found in a larger supercell is added in each. Unless it's noted otherwise, the r²SCAN and rev-vdW-DF2 values are VASP's, shifted by our DFT code's difference from it on single points in r²SCAN. The HSE06 value comes from the same code and supercells as its levels, with no dispersion forces. The rev-vdW-DF2 value comes from single points in VASP on r²SCAN's structures and spins, at each charge within 0.5 eV of the lowest in r²SCAN. HSE06's and rev-vdW-DF2's formation energies haven't been checked against measurements. HSE06's value rests on elemental Nb, and a hybrid is poorly suited to a metal with partly filled d bands.", "r²SCAN": {"program": "VASP, shifted towards our DFT code", "charge": 0, "energy_eV": 2.02}, "HSE06": {"program": "our DFT code", "charge": 0, "energy_eV": 2.01, "by_charge_with_fermi_level_at_valence_band_top_eV": {"+2": 1.24, "+1": 1.29, "0": 2.01, "−1": 4.03}}, "rev-vdW-DF2": {"program": "VASP, shifted towards our DFT code", "charge": 0, "energy_eV": 2.54}, "agreement": {"on_the_sign": "they agree", "spread_eV": 0.53, "spread_as_percent_of_the_mean_size": 24}}, "explaining_quantities": {"about": "These are for the first supercell, and the charges that came out stable, except those whose energy is only an estimate. Each functional relaxes from the last one's structure, and stops once it's predicted to gain under 8 meV more (16 in r²SCAN, after its first step), so distances may be a few hundredths of an Å off its own minimum, or still the last one's. One k-point can split bonds that should be equal, by as much as 6% for a soft centre in a narrow gap, and so a splitting of that size doesn't show a real distortion. A guest's move off its site may be false too. Orbitals are Kohn–Sham ones at the supercell's one k-point, which misses the band edges, and count from that functional's own valence-band top with no correction for the cell's charge, so they aren't transition levels. The nearest atoms needn't all be bonded.", "host_band_edges_on_r²SCAN's_structure_with_the_mean_potentials_aligned": {"r²SCAN": {"valence_band_top_eV": 0.0, "conduction_band_bottom_eV": 1.87}, "HSE06": {"valence_band_top_eV": -0.21, "conduction_band_bottom_eV": 1.94}}, "host_static_permittivity_in_r²SCAN_principal_values": [11.2, 11.2, 11.2], "r²SCAN": {"moments_and_shares": "within VASP's atomic spheres", "nearest_atoms_of_the_replaced_atom_Å": {"As": [2.47, 2.47, 2.47, 2.47]}, "by_charge": {"+2": {"nearest_atoms_Å": {"As": [2.5, 2.5, 2.51, 2.51]}, "guest_off_its_site_Å": 0.02, "largest_move_of_a_host_atom_Å": 0.09, "the_cell's_moment_μB": 0, "highest_filled_orbital": {"eV": -0.59, "percent_on_the_guest": 2}, "lowest_empty_orbital": {"eV": 0.54, "percent_on_the_guest": 78}}, "+1": {"nearest_atoms_Å": {"As": [2.54, 2.54, 2.54, 2.55]}, "guest_off_its_site_Å": 0.01, "largest_move_of_a_host_atom_Å": 0.11, "the_cell's_moment_μB": 1, "moment_on_the_guest_μB": 0.78, "highest_filled_orbital": {"eV": 0.15, "percent_on_the_guest": 75}, "lowest_empty_orbital": {"eV": 0.8, "percent_on_the_guest": 70}}, "0": {"nearest_atoms_Å": {"As": [2.57, 2.57, 2.58, 2.58]}, "guest_off_its_site_Å": 0.01, "largest_move_of_a_host_atom_Å": 0.11, "the_cell's_moment_μB": 2, "moment_on_the_guest_μB": 1.38, "highest_filled_orbital": {"eV": 0.66, "percent_on_the_guest": 69}, "lowest_empty_orbital": {"eV": 1.76, "percent_on_the_guest": 63}}, "-1": {"nearest_atoms_Å": {"As": [2.59, 2.59, 2.59, 2.59]}, "guest_off_its_site_Å": 0.02, "largest_move_of_a_host_atom_Å": 0.15, "the_cell's_moment_μB": 3, "moment_on_the_guest_μB": 1.72, "highest_filled_orbital": {"eV": 1.7, "percent_on_the_guest": 64}, "lowest_empty_orbital": {"eV": 2.17, "percent_on_the_guest": 39}}}}, "HSE06": {"moments_and_shares": "Hirshfeld's and Voronoi's, in our DFT code", "nearest_atoms_of_the_replaced_atom_Å": {"As": [2.47, 2.47, 2.47, 2.47]}, "by_charge": {"+2": {"nearest_atoms_Å": {"As": [2.47, 2.47, 2.48, 2.48]}, "guest_off_its_site_Å": 0.03, "largest_move_of_a_host_atom_Å": 0.08, "the_cell's_moment_μB": 0, "highest_filled_orbital": {"eV": -0.63, "percent_on_the_guest": 1}, "lowest_empty_orbital": {"eV": 0.99, "percent_on_the_guest": 58}}, "+1": {"nearest_atoms_Å": {"As": [2.52, 2.52, 2.52, 2.52]}, "guest_off_its_site_Å": 0.01, "largest_move_of_a_host_atom_Å": 0.1, "the_cell's_moment_μB": 1, "moment_on_the_guest_μB": 0.88, "highest_filled_orbital": {"eV": -0.11, "percent_on_the_guest": 49}, "lowest_empty_orbital": {"eV": 1.29, "percent_on_the_guest": 53}}, "0": {"nearest_atoms_Å": {"As": [2.55, 2.55, 2.56, 2.56]}, "guest_off_its_site_Å": 0.01, "largest_move_of_a_host_atom_Å": 0.09, "the_cell's_moment_μB": 2, "moment_on_the_guest_μB": 1.59, "highest_filled_orbital": {"eV": 0.46, "percent_on_the_guest": 50}, "lowest_empty_orbital": {"eV": 2.13, "percent_on_the_guest": 36}}, "-1": {"nearest_atoms_Å": {"As": [2.57, 2.57, 2.58, 2.58]}, "guest_off_its_site_Å": 0.02, "largest_move_of_a_host_atom_Å": 0.14, "the_cell's_moment_μB": 3, "moment_on_the_guest_μB": 2.08, "highest_filled_orbital": {"eV": 1.59, "percent_on_the_guest": 43}, "lowest_empty_orbital": {"eV": 2.48, "percent_on_the_guest": 18}}}}, "DD-RSH-CAM": {"moments_and_shares": "Hirshfeld's and Voronoi's, in our DFT code", "nearest_atoms_of_the_replaced_atom_Å": {"As": [2.47, 2.47, 2.47, 2.47]}, "by_charge": {"+2": {"nearest_atoms_Å": {"As": [2.47, 2.47, 2.47, 2.48]}, "guest_off_its_site_Å": 0.03, "largest_move_of_a_host_atom_Å": 0.09, "the_cell's_moment_μB": 0, "highest_filled_orbital": {"eV": -0.63, "percent_on_the_guest": 1}, "lowest_empty_orbital": {"eV": 1.14, "percent_on_the_guest": 57}}, "+1": {"nearest_atoms_Å": {"As": [2.51, 2.52, 2.52, 2.52]}, "guest_off_its_site_Å": 0.02, "largest_move_of_a_host_atom_Å": 0.1, "the_cell's_moment_μB": 1, "moment_on_the_guest_μB": 0.9, "highest_filled_orbital": {"eV": -0.24, "percent_on_the_guest": 43}, "lowest_empty_orbital": {"eV": 1.42, "percent_on_the_guest": 51}}, "0": {"nearest_atoms_Å": {"As": [2.55, 2.56, 2.56, 2.56]}, "guest_off_its_site_Å": 0.01, "largest_move_of_a_host_atom_Å": 0.1, "the_cell's_moment_μB": 2, "moment_on_the_guest_μB": 1.61, "highest_filled_orbital": {"eV": 0.32, "percent_on_the_guest": 46}, "lowest_empty_orbital": {"eV": 2.25, "percent_on_the_guest": 34}}, "-1": {"nearest_atoms_Å": {"As": [2.58, 2.57, 2.58, 2.58]}, "guest_off_its_site_Å": 0.02, "largest_move_of_a_host_atom_Å": 0.15, "the_cell's_moment_μB": 3, "moment_on_the_guest_μB": 2.1, "highest_filled_orbital": {"eV": 1.56, "percent_on_the_guest": 42}, "lowest_empty_orbital": {"eV": 2.6, "percent_on_the_guest": 16}}}}}, "structure": {"host": {"relaxed_in": "r²SCAN", "relaxed_by": "our DFT code", "cell": {"a": 5.781}, "sites": [["In", "1a", 0, 0, 0], ["Al", "3c", 0, 0.5, 0.5], ["As", "4e", 0.2605, 0.2605, 0.2605]], "starting_structure": "an ordered model of a disordered alloy, made by putting other elements into a structure from the Materials Project or the Crystallography Open Database and relaxing it with the learned potential PET-OMat"}, "defect_in_r²SCAN": {"supercell_vectors_Å": [[-5.781, -5.781, 5.781], [-5.781, 5.781, 5.781], [-5.781, 0.0, -11.561]], "the_16_nearest_atoms_from_the_guest_by_charge_Å": {"+2": [["As", 1.53, -1.4, -1.39], ["As", -1.53, -1.41, 1.39], ["As", 1.56, 1.39, 1.39], ["As", -1.55, 1.39, -1.4], ["In", -0.03, 2.91, 2.91], ["In", 0.04, 2.9, -2.93], ["In", 0.08, -2.93, 2.91], ["In", -0.07, -2.93, -2.92], ["Al", -2.93, 0.03, 2.93], ["Al", -2.93, -2.94, -0.05], ["Al", -2.94, 2.93, 0.03], ["Al", 2.94, 0.03, -2.93], ["Al", -2.94, -0.05, -2.93], ["Al", 2.94, -2.94, 0.04], ["Al", 2.95, -0.05, 2.92], ["Al", 2.95, 2.93, -0.04]], "+1": [["As", 1.61, 1.4, 1.39], ["As", -1.6, 1.4, -1.39], ["As", -1.59, -1.41, 1.4], ["As", 1.59, -1.41, -1.4], ["In", -0.01, 2.88, 2.88], ["In", 0.01, 2.87, -2.89], ["In", 0.06, -2.89, 2.87], ["In", -0.05, -2.89, -2.89], ["Al", -2.93, 0.01, 2.92], ["Al", 2.94, 0.02, -2.93], ["Al", -2.95, -0.03, -2.92], ["Al", 2.95, -0.03, 2.91], ["Al", -2.94, -2.93, -0.02], ["Al", -2.95, 2.93, 0.02], ["Al", 2.95, -2.93, 0.02], ["Al", 2.95, 2.93, -0.03]], "0": [["As", 1.6, 1.43, 1.43], ["As", -1.59, 1.43, -1.43], ["As", 1.58, -1.44, -1.43], ["As", -1.58, -1.44, 1.43], ["In", 0.01, 2.89, 2.89], ["In", 0.02, -2.9, 2.88], ["In", -0.01, 2.89, -2.9], ["In", -0.01, -2.9, -2.9], ["Al", -2.93, -0.01, 2.91], ["Al", 2.93, 0.0, -2.91], ["Al", -2.93, -0.01, -2.92], ["Al", -2.93, 2.92, 0.0], ["Al", 2.94, -0.01, 2.91], ["Al", -2.93, -2.92, 0.0], ["Al", 2.93, 2.92, -0.01], ["Al", 2.94, -2.92, 0.0]], "-1": [["As", -1.64, -1.42, 1.42], ["As", 1.64, -1.41, -1.43], ["As", 1.65, 1.43, 1.4], ["As", -1.63, 1.43, -1.42], ["In", 0.0, -2.86, 2.84], ["In", 0.04, 2.87, 2.84], ["In", 0.02, -2.85, -2.87], ["In", -0.03, 2.87, -2.86], ["Al", -2.95, -0.01, 2.89], ["Al", 2.96, 0.02, 2.89], ["Al", -2.94, 0.02, -2.91], ["Al", -2.96, -2.91, 0.01], ["Al", -2.94, 2.93, -0.01], ["Al", 2.96, -2.9, -0.03], ["Al", 2.96, 0.0, -2.91], ["Al", 2.95, 2.93, -0.01]]}}}, "notes": {"on all the methods": ["Charges from +2 to −4 were calculated, in a supercell of 48 atoms whose images lie 10.0 Å apart. There, at one mean-value k-point, away from Γ, VASP relaxed 55 defect structures with PBEsol, and then, with r²SCAN, the best at each charge that the defect held. A relaxation stops, often at its first step in the second functional, once it is predicted to gain under 4 meV more in the first or 8 meV in the second (16 after its first step), and that gain is counted. One that runs out of steps may have up to 50 meV left. The size correction (after Kumagai and Oba) uses a static permittivity of 11.2. Of the structures in PBEsol, 16 began from random distortions, at charges of +2, +1, 0 and −1. Where PBEsol left other forms near the best there, the lowest few were relaxed in r²SCAN too. Last, five in PBEsol began from the best structure of a nearby charge. That stage found no clearly lower state that is counted.", "Only the nearest neighbours are listed, so longer bonds may be left out.", "Every value leaves out spin–orbit coupling, which in r²SCAN narrows the host's gap by 0.10 eV (5%).", "The host was relaxed with its symmetry kept. On a coarser k-mesh that both codes took, VASP's gap with the supercell's PAW files differs from our DFT code's in HSE06 by +0.001 eV (+0.0%), and in DD-RSH-CAM by +0.015 eV (+0.7%).", "DD-RSH-CAM's share of exact exchange comes from the electronic permittivity in r²SCAN, and wasn't made self-consistent. Fitted to the screening in the random-phase approximation on r²SCAN's bands, its inverse range is 1.19 Å⁻¹.", "The search can still miss a lower structure. In 91 settled defects of a random sample, twelve further random starting structures at each charge that they held lowered the least energy at some Fermi level by over 0.1 eV in 11, in r²SCAN's first supercell. The median of those falls was 0.4 eV (17% of the gap), and the largest 1.9 eV. Counting unstable charges too, 27 of 424 states fell by over 0.1 eV. This record's values include no such further random structures.", "To scale any error here, 0.1 eV is 4.6% of this crystal's gap in HSE06. The tests and other runs of ours that the methods' notes cite mostly used earlier builds of the programs."], "on r²SCAN": ["Aligned by the mean electrostatic potential, HSE06's valence-band top lies 0.21 eV below r²SCAN's, and its conduction-band bottom 0.07 eV above r²SCAN's, whose gap is 1.87 eV with the supercell's settings. Unless it is said below, a deep level stays put while those edges move, so its depth changes by that edge's shift.", "With r²SCAN, VASP also relaxed the states that are stable or nearly so in a larger supercell, of 96 atoms whose images lie 14.2 Å apart, and corrected them likewise. That changed their energies by −0.08 eV at +2, −0.03 eV at +1, −0.02 eV at 0 and 0.00 eV at −1. The results include those changes, while the structures and the relaxation that follows a capture are the first cell's. Any other charge takes the change of the nearest one that was repeated. Counting from the valence-band top, the first cell alone gave (+2/+1) at 0.17 eV; (+1/0) at 0.80 eV; (0/−1) at 2.06 eV.", "At a charge of +2, it has 4 As at 2.50 Å, where Al had 4 As at 2.47 Å. At a charge of +1, with one unpaired electron and 84% of the atoms' spin on one Nb, it has 4 As at 2.54 Å, where Al had 4 As at 2.47 Å. At a charge of 0, with two unpaired electrons and 85% of the atoms' spin on one Nb, it has 4 As at 2.57 Å, where Al had 4 As at 2.47 Å. At a charge of −1, with three unpaired electrons and 83% of the atoms' spin on one Nb, it has 4 As at 2.59 Å, where Al had 4 As at 2.47 Å.", "These energies put the crystal 11 meV per atom above its competing phases of other formulas, which is within the functional's error, so it is taken as level with them, which narrows the chemical potentials' range or fixes them.", "At a charge of +1 the defect can capture an electron from the conduction-band bottom, which frees 1.34 eV. The atoms then move, by 1.4 amu^½ Å in mass-weighted distance, and give 0.11 eV to phonons, so the emission peaks at 1.23 eV. Of that relaxation, 0.04 eV is the correction for the cell's size, mostly for the ions' polarisation beyond it. The motion and its forces are only those within the cell. They relax too little within the cell for the phonons' energy to be told from noise, but by a classical estimate the band is 0.18 eV wide at half its height at 300 K. As it came, that energy is 30 meV, for a Huang–Rhys factor of 3.7, which is only for information. The two states' parabolas cross 3.4 eV up, which is the classical barrier to capture without light. Any error in HSE06's gap passes into these energies. This isn't the light of a transition within Nb's own d or f shells, which wasn't calculated. With so little relaxation the barrier can't be told from noise either. In our tests of an earlier version of this method in GaN, emission peaks were 0.15 to 0.9 eV too low, or 4 to 26% of its gap.", "Where Nb has a partly filled d or f shell, its levels are less sure, since r²SCAN misplaces such a shell. That near the valence-band top, and at so high a charge, (+2/+1) may not lie in the gap at all, given the error of the correction for the cell's size.", "With the Fermi level at the valence-band top, the formation energy is 12.91 eV at a charge of −4. By these runs that charge is never stable, and in a larger cell the defect may not keep it.", "The level (0/−1) lies so near the conduction-band bottom that the charge −1 may not be stable.", "The chemical potentials rest on energies at 0 K in r²SCAN, by our DFT code, of the elements, the host and any competing phases, each relaxed within its symmetry and searched for lower magnetic states in small cells. Those phases were picked from lists of known and predicted crystals by earlier calculations and learned potentials' estimates, so one may have been missed. Unmeasured cells that seem to be only the host with a little of the guest weren't counted.", "The formation energy depends only on the difference between the two chemical potentials, and other pairs may give the same."], "on HSE06": ["Our DFT code then relaxed the perfect cell and seven of the defect's structures in HSE06, on the same lattice. The perfect cell's atoms moved by up to 0.01 Å, which gained 0.00 eV, and the defect's structures were given the same moves beforehand. The valence-band top and the gap of 2.15 eV are HSE06's by our DFT code for the crystal's own cell, whose atoms were relaxed likewise, but on a k-mesh and with its symmetry kept. That hardly changed the gap.", "At each structure's end our DFT code searched for a lower electronic state, with the net spin free. The atoms were held in that search, so it can miss a state that is lower only once they have moved. For the states that count it found none more than 0.03 eV lower.", "With r²SCAN, VASP also relaxed the states that are stable or nearly so in a larger supercell, of 96 atoms whose images lie 14.2 Å apart, and corrected them likewise. That changed their energies by −0.08 eV at +2, −0.03 eV at +1, −0.02 eV at 0 and 0.00 eV at −1. HSE06 wasn't run in that cell, and its energies at those charges are given the same changes. Any other charge takes the change of the nearest one that was repeated.", "Counting from the valence-band top, the study from r²SCAN's energies, in the same gap, has (+2/+1) at 0.21 eV; (+1/0) at 0.81 eV; (0/−1) at 2.08 eV.", "At a charge of +2, it has 4 As at 2.47 Å, where Al had 4 As at 2.47 Å. At a charge of +1, with one unpaired electron and 84% of the atoms' spin on one Nb, it has 4 As at 2.52 Å, where Al had 4 As at 2.47 Å. At a charge of 0, with two unpaired electrons and 79% of the atoms' spin on one Nb, it has 4 As at 2.55 Å, where Al had 4 As at 2.47 Å. At a charge of −1, with three unpaired electrons and 69% of the atoms' spin on one Nb, it has 4 As at 2.58 Å, where Al had 4 As at 2.47 Å.", "The defect's own relaxation in HSE06 gained 0.01 eV at +2, 0.01 eV at +1, 0.01 eV at 0, 0.01 eV at −1, 0.01 eV at −2, 0.00 eV at −3 and 0.02 eV at −4.", "Of that relaxation, 0.04 eV is the correction for the cell's size, mostly for the ions' polarisation beyond it. The motion and its forces are only those within the cell. By the forces that set off that motion, the phonons' mean energy is 29 meV, and so the Huang–Rhys factor is 5.2. That makes the band 0.16 eV wide at half its height in the cold, and 0.22 eV at 300 K. The two states' parabolas cross 2.7 eV up, which is the classical barrier to capture without light. Any error in HSE06's gap passes into these energies. Stiff modes rule the phonons' mean energy, so the Huang–Rhys factor is a lower bound. This isn't the light of a transition within Nb's own d or f shells, which wasn't calculated. This hybrid's light, as it's calculated here, wasn't checked against measurement.", "Where Nb has a partly filled d or f shell, its levels are less sure, since its starting structures and spins come from semilocal functionals, and a hybrid too can misplace such a shell. That near the valence-band top, and at so high a charge, (+2/+1) may not lie in the gap at all, given the error of the correction for the cell's size."], "on DD-RSH-CAM": ["Our DFT code then relaxed the perfect cell and seven of the defect's structures in DD-RSH-CAM, on the same lattice. The perfect cell's atoms hardly moved. The valence-band top and the gap of 2.26 eV are DD-RSH-CAM's by our DFT code for the crystal's own cell, whose atoms were relaxed likewise, but on a k-mesh and with its symmetry kept. That hardly changed the gap. DD-RSH-CAM's share of exact exchange falls from 100% at short range to 11% at long range, which is the inverse of the crystal's electronic permittivity, and is half way between at 0.4 Å.", "At each structure's end our DFT code searched for a lower electronic state, with the net spin free. The atoms were held in that search, so it can miss a state that is lower only once they have moved. For the states that count it found none more than 0.03 eV lower.", "With r²SCAN, VASP also relaxed the states that are stable or nearly so in a larger supercell, of 96 atoms whose images lie 14.2 Å apart, and corrected them likewise. That changed their energies by −0.08 eV at +2, −0.03 eV at +1, −0.02 eV at 0 and 0.00 eV at −1. DD-RSH-CAM wasn't run in that cell, and its energies at those charges are given the same changes. Any other charge takes the change of the nearest one that was repeated.", "Counting from the valence-band top, the study from r²SCAN's energies, in HSE06's gap of 2.2 eV, has (+2/+1) at 0.21 eV; (+1/0) at 0.81 eV; (0/−1) at 2.08 eV. That puts (+2/+1) 1.94 eV, (+1/0) 1.34 eV and (0/−1) 0.07 eV below HSE06's conduction-band bottom.", "At a charge of +2, it has 4 As at 2.47 Å, where Al had 4 As at 2.47 Å. At a charge of +1, with one unpaired electron and 85% of the atoms' spin on one Nb, it has 4 As at 2.52 Å, where Al had 4 As at 2.47 Å. At a charge of 0, with two unpaired electrons and 81% of the atoms' spin on one Nb, it has 4 As at 2.56 Å, where Al had 4 As at 2.47 Å. At a charge of −1, with three unpaired electrons and 70% of the atoms' spin on one Nb, it has 4 As at 2.58 Å, where Al had 4 As at 2.47 Å.", "The defect's own relaxation in DD-RSH-CAM gained 0.01 eV at +2, 0.01 eV at +1, 0.00 eV at 0, 0.00 eV at −1, 0.00 eV at −2, 0.01 eV at −3 and 0.02 eV at −4.", "Of that relaxation, 0.04 eV is the correction for the cell's size, mostly for the ions' polarisation beyond it. The motion and its forces are only those within the cell. By the forces that set off that motion, the phonons' mean energy is 29 meV, and so the Huang–Rhys factor is 5.3. That makes the band 0.16 eV wide at half its height in the cold, and 0.22 eV at 300 K. The two states' parabolas cross 3.1 eV up, which is the classical barrier to capture without light. Any error in DD-RSH-CAM's gap passes into these energies. Stiff modes rule the phonons' mean energy, so the Huang–Rhys factor is a lower bound. This isn't the light of a transition within Nb's own d or f shells, which wasn't calculated. This hybrid's light, as it's calculated here, wasn't checked against measurement.", "Where Nb has a partly filled d or f shell, its levels are less sure, since its starting structures and spins come from semilocal functionals, and a hybrid too can misplace such a shell. That near the valence-band top, and at so high a charge, (+2/+1) may not lie in the gap at all, given the error of the correction for the cell's size."]}, "run_times": ["HSE06 single point, with a search for lower states, in our DFT code, 2 runs (48 atoms): 124 to 144 s each on 8 vCPUs (AMD EPYC).", "HSE06 relaxation, with a search for lower states, in our DFT code, 8 runs (48 atoms): 80 to 714 s each on 8 vCPUs (AMD EPYC, Intel Xeon).", "HSE06 band edges of the host in our DFT code, 2 runs (8 atoms): 7 to 12 s each on 16 vCPUs (AMD EPYC).", "HSE06 relaxation of the host's own cell in our DFT code (8 atoms): 13 s on 8 vCPUs (AMD EPYC).", "DD-RSH-CAM single point, with a search for lower states, in our DFT code, 2 runs (48 atoms): 121 to 168 s each on 8 vCPUs (AMD EPYC).", "DD-RSH-CAM relaxation, with a search for lower states, in our DFT code, 8 runs (48 atoms): 56 to 497 s each on 8 vCPUs (AMD EPYC).", "DD-RSH-CAM band edges of the host in our DFT code, 2 runs (8 atoms): 8 to 15 s each on 16 vCPUs (AMD EPYC).", "DD-RSH-CAM relaxation of the host's own cell in our DFT code (8 atoms): 19 s on 8 vCPUs (AMD EPYC).", "HSE06 single point of a reference in our DFT code, 2 runs (1 atoms): 11 to 20 s each on 8 vCPUs (AMD EPYC).", "r²SCAN single point, with a search for lower states, in our DFT code, 5 runs (48 atoms): 37 to 248 s each on 8 vCPUs (AMD EPYC, Intel Xeon).", "r²SCAN single point of a reference in our DFT code, 2 runs (1 atoms): 2 to 4 s each on 8 vCPUs (AMD EPYC).", "G₀W₀ of the host in our DFT code (8 atoms): 47 s on 16 vCPUs (Intel Xeon).", "G₀W₀ of a doped supercell in our DFT code (48 atoms): 98 s on 16 vCPUs (Intel Xeon)."]}